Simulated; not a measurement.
{"formula": "LaMgGa3", "space_group": "I-4m2", "property": "plasma frequency and Fermi velocity", "method": {"name": "r²SCAN", "program": "The DFT code and BoltzTraP2 26.3.1", "known_error": "In our tests on 28 metals, its plasma frequencies missed the measured ones by 13% in the median and were mostly too high, most of all in the magnets Fe and FeSn, at 1.7 and 2.6 times the measured."}, "notes": ["BoltzTraP2 interpolated the bands from 3053 irreducible k-points. The sums over the Fermi surface are at 300 K, without spin–orbit coupling. The plasma frequency is Drude's, unscreened. All electrons are taken to have one mean free path λ, which isn't calculated. Correlations that make electrons heavier are left out."], "values": {"plasma_frequency_eV": 3.7, "rms_fermi_velocity_1e5_m_per_s": 4.74, "resistivity_times_mean_free_path_1e-16_ohm_m2": 18.7, "lowest_plasma_frequency_eV": 3.38, "highest_plasma_frequency_eV": 4.27, "resistivity_times_mean_free_path_along_best_axis_1e-16_ohm_m2": 13.7, "resistivity_times_mean_free_path_along_worst_axis_1e-16_ohm_m2": 23.0}, "structure": {"cell": {"a": 4.347, "c": 11.214}, "sites": [["La", "2a", 0, 0, 0], ["Mg", "2c", 0, 0.5, 0.25], ["Ga", "2d", 0, 0.5, 0.75], ["Ga", "4e", 0, 0, 0.3892]], "relaxed_in": "r²SCAN", "starting_structure": "a calculated one from the Alexandria database"}, "ground_state": {"method": "r²SCAN", "program": "dft", "energy_above_hull_meV_per_atom": 5, "magnetic_order": "none"}, "notes_on_the_results": {"notes": ["The plasma frequency is 3.38 eV in the ab plane and 4.27 along c, with a root mean square of 3.70. On their own k-mesh, these sums have 0.49 states per eV and atom at the Fermi level.", "The resistivity times λ is 23.0 × 10⁻¹⁶ Ω m² in the ab plane and 13.7 along c, with a harmonic mean of 18.7."]}, "run_times": {"this_property": ["r²SCAN single point with band energies, 6 runs (5 atoms, 400 k-points): from 9 s (bands at 89 k-points) to 27 s (bands at 320 k-points) on 4 vCPUs (AMD EPYC), summing to 1.8 min.", "r²SCAN single point with band energies, 3 runs (5 atoms, 400 k-points): from 14 s (bands at 444 k-points) to 46 s (bands at 3,053 k-points) on 16 vCPUs (AMD EPYC), summing to 79 s.", "BoltzTraP2, band interpolation and Boltzmann transport, 5 runs (5 atoms, 3 bands): from 7 s (180 irreducible k-points) to 1.7 min (3,053 irreducible k-points) on 4 vCPUs (AMD EPYC), summing to 2.4 min.", "Together these used 38 vCPU-minutes."]}}